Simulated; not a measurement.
{"material": "amorphous SiO₂/largely crystalline HfO₂ with an oxide layer of 75% V and 25% W", "family": "dipole layers between amorphous silica and largely crystalline hafnia", "design": {"dopant": "W", "codopant": "V", "share": 75}, "added_cations_1e14_per_cm2": {"V": 5.44, "W": 1.81}, "method": "Learned potentials made this structure. NEP89 quenched the two films, and PET-MAD relaxed them, and then, with every mass set to 25 u, melted the middle of the stack at 5000 K, held it at 3200 K for 4.5 ps, cooled it to 1400 K in 9 ps and then to 100 K, and relaxed it. r²SCAN at 500 eV (PAW, Γ point, dipole correction) then relaxed it for up to 12 steps, towards 0.12 eV/Å. Atoms tagged 0 stayed where the potentials put them, and those tagged 2 moved as one body. The undoped stacks' and crystalline oxides' values were calculated beforehand in the DFT code, with the same PAW files. A threshold shift is the vacuum step of a blank, which is the same stack with a layer of HfO₂, less this stack's.", "check_against_measurements": "This method missed its check: for six elements, differences between mean shifts were 0.32 V off, where 0.25 was allowed and predicting no change gives 0.44. That supports a large change's direction, and not its size. The other quantities are unchecked. No measured shift was compared for V. No measured shift was compared for W.", "limits": "There is no silicon channel, gate metal or fixed charge, and the layer was put at the interface by hand. The potentials have no explicit long-range electrostatics. PET-MAD's energies favour large dipoles more than r²SCAN's do, so it probably exaggerates differences between layers. The slab's free faces can set its gap. The melt's height is fixed by an assumed volume for each oxide, which the added thickness mostly repeats.", "note": "This is one small glass. Its step scatters from glass to glass by 0.6 to 1.2 V, depending on the layer, so only the mean of many is a prediction. A state's shares are as the DFT code divides it among the atoms, and another division would give other shares.", "zero_of_the_shifts": "The blank only adds HfO₂ to HfO₂, which should shift nothing, yet its vacuum step lies 0.26 ± 0.05 V from that of the stack with no layer, for an unknown cause. So the zero of these shifts is unsure by about that much, and those from the blank were mostly more negative than the measured ones. This layer's mean shift is negative from the blank and positive from the stack with no layer, so the calculation doesn't show which way it moves a threshold.", "threshold_shift_of_all_cells_V": {"mean": -0.19, "standard_error": 0.072, "cells": 119, "mean_from_the_stack_with_no_layer": 0.081}, "r2SCAN": {"vacuum_step_hafnia_less_silica_eV": -1.309, "slab_gap_eV": 1.758, "highest_filled_state_shares": {"O": 0.95, "Si": 0.0, "Hf": 0.04, "V": 0.0, "W": 0.0}, "lowest_empty_state_shares": {"O": 0.23, "Si": 0.0, "Hf": 0.01, "V": 0.75, "W": 0.01}, "threshold_shift_V": 0.302, "largest_force_left_eV_per_angstrom": 0.082, "dopants": {"V": {"effective_coordination_number": 3.83, "oxygen_bond_angstrom": 1.716, "share_of_its_oxygens_on_Si": 0.1, "share_of_its_oxygens_on_Hf": 0.38}, "W": {"effective_coordination_number": 4.23, "oxygen_bond_angstrom": 1.815, "share_of_its_oxygens_on_Si": 0.0, "share_of_its_oxygens_on_Hf": 0.56}}, "Si_O_Si_bridges": 47, "oxygens_on_one_Si": 2, "O_O_bonds": 0}, "structure_from_the_learned_potentials": {"cell_angstrom": [10.5, 10.5, 30.0], "elements": "O Si O Si O O O O O O Si O Si O O O O Si O Si O O O Si O O Si O O O O Si Si Si O O Si O Si O O O O O O O Si Si Si O Si O Si Si O Si O O O O Si O Si Si O O O O O O Si O O Hf O O Hf Hf Hf Hf O Hf O O Hf O Hf Hf Hf Hf O Hf O O O Hf O O Hf Hf O O O O O O O O O O O Hf Hf O O O O O Hf O Hf Hf O Hf Hf O O O Hf O O O O O O O Hf O O O O O O O O V V O O O V W V O O V O O O O V O O O O O O W O O O O O", "tags": "01110011101001001010010001100110000011100011000111010000011110111111101121121222211212222111122112211222212212121121222121121112222112111112121111111111111111111111111111111", "positions_angstrom": [[3.092, 1.121, 7.501], [1.0, 9.231, 10.433], [5.154, 5.608, 9.92], [7.17, 8.581, 10.938], [2.183, 6.984, 5.71], [3.866, 6.94, 7.751], [2.062, 2.073, 9.689], [10.36, 8.105, 9.954], [6.634, 1.61, 9.748], [9.058, 6.115, 8.419], [5.827, 0.696, 10.87], [5.565, 9.463, 7.343], [1.804, 0.98, 8.467], [0.101, 5.293, 10.032], [3.583, 2.873, 5.687], [0.832, 9.074, 6.349], [9.162, 1.787, 10.082], [8.568, 6.41, 6.909], [1.801, 9.981, 9.216], [7.041, 9.083, 7.904], [3.903, 4.361, 7.984], [3.357, 2.003, 15.14], [1.005, 6.893, 8.022], [4.42, 4.039, 6.47], [9.868, 6.897, 6.02], [7.34, 6.958, 11.12], [7.834, 0.272, 12.932], [9.535, 0.22, 5.34], [8.294, 2.97, 7.97], [2.454, 1.786, 12.366], [5.803, 9.54, 10.877], [8.001, 0.454, 5.873], [0.483, 0.132, 6.075], [3.167, 1.306, 5.896], [6.786, 10.088, 5.135], [8.024, 4.979, 6.286], [4.732, 5.046, 11.435], [9.019, 5.173, 12.129], [0.004, 4.734, 11.55], [7.524, 7.674, 7.151], [7.779, 2.079, 5.695], [0.487, 0.898, 7.522], [7.568, 8.848, 9.396], [1.24, 5.638, 12.17], [7.997, 10.326, 7.402], [5.934, 3.531, 6.677], [3.774, 6.914, 6.106], [7.905, 2.65, 9.524], [3.143, 2.228, 10.94], [1.977, 8.184, 11.309], [7.532, 3.424, 6.618], [6.192, 4.892, 12.142], [3.947, 5.738, 8.857], [5.308, 9.598, 5.746], [4.627, 8.132, 5.395], [0.841, 7.464, 6.498], [4.285, 0.281, 5.328], [7.685, 4.116, 10.223], [8.012, 9.337, 12.135], [0.367, 0.087, 11.199], [10.058, 1.547, 11.4], [4.343, 5.45, 5.642], [10.392, 6.641, 9.168], [7.572, 5.314, 11.362], [0.174, 3.091, 11.64], [3.795, 6.215, 12.109], [3.857, 3.678, 11.13], [2.662, 6.028, 9.851], [9.138, 1.208, 12.701], [1.712, 0.873, 5.264], [2.37, 6.566, 11.38], [9.95, 5.612, 18.744], [3.779, 3.074, 22.858], [6.858, 8.539, 19.229], [2.642, 4.874, 21.152], [8.98, 8.321, 24.812], [1.4, 8.396, 19.515], [10.277, 3.07, 24.441], [2.365, 8.322, 23.34], [5.029, 3.07, 24.442], [6.5, 10.07, 23.05], [6.756, 1.439, 19.534], [5.051, 8.215, 17.722], [9.029, 6.569, 22.855], [9.366, 10.035, 20.808], [8.979, 1.323, 24.812], [10.276, 6.569, 24.44], [10.278, 10.069, 24.441], [7.614, 1.32, 23.337], [1.284, 4.664, 19.516], [2.726, 8.34, 21.166], [4.108, 3.054, 20.746], [2.669, 3.053, 19.348], [9.029, 10.069, 22.855], [3.731, 8.323, 24.816], [6.616, 4.687, 19.42], [0.168, 2.992, 19.222], [3.73, 4.827, 24.817], [2.364, 4.823, 23.341], [3.998, 6.498, 20.695], [4.761, 5.811, 18.763], [0.921, 4.82, 24.863], [3.73, 1.323, 24.815], [8.98, 4.822, 24.813], [1.252, 6.572, 23.052], [3.333, 6.789, 16.193], [9.03, 3.07, 22.854], [6.173, 8.319, 24.861], [1.462, 0.05, 14.659], [6.502, 3.07, 23.052], [7.332, 1.294, 17.278], [5.028, 10.069, 24.442], [9.31, 3.109, 20.802], [7.94, 8.396, 21.179], [6.172, 1.32, 24.863], [9.255, 8.084, 18.845], [1.251, 3.07, 23.053], [1.251, 10.072, 23.052], [7.615, 4.82, 23.337], [7.92, 1.378, 21.247], [2.364, 1.322, 23.341], [9.093, 6.562, 20.653], [0.851, 2.681, 14.393], [7.614, 8.321, 23.338], [4.153, 10.047, 20.765], [10.43, 4.898, 21.038], [2.682, 1.187, 21.137], [3.779, 10.072, 22.857], [5.028, 6.57, 24.441], [6.5, 6.57, 23.05], [3.78, 6.573, 22.857], [7.893, 4.805, 21.169], [10.441, 1.367, 21.086], [0.922, 8.321, 24.865], [5.196, 4.839, 21.008], [5.242, 1.284, 21.01], [1.348, 1.409, 19.567], [5.214, 8.246, 20.528], [7.97, 10.252, 19.374], [0.922, 1.32, 24.865], [0.828, 8.5, 17.435], [6.172, 4.819, 24.863], [5.439, 10.342, 18.954], [2.938, 9.459, 16.523], [0.39, 10.129, 19.449], [4.586, 3.234, 15.144], [6.665, 0.911, 15.844], [9.88, 9.785, 16.024], [5.422, 3.004, 19.162], [9.295, 6.78, 16.207], [4.314, 9.647, 17.581], [9.295, 8.373, 17.04], [1.975, 1.645, 14.064], [0.04, 8.073, 20.953], [2.44, 6.591, 19.156], [9.061, 5.197, 17.224], [4.289, 1.116, 10.711], [7.321, 6.61, 19.494], [7.598, 0.113, 14.54], [7.954, 3.081, 19.317], [1.237, 10.059, 16.369], [9.698, 3.988, 16.448], [4.364, 4.122, 13.865], [7.551, 8.79, 17.14], [6.534, 1.046, 12.303], [4.431, 4.258, 16.573], [7.405, 4.917, 17.47], [3.452, 5.604, 17.393], [6.16, 2.422, 15.11], [1.302, 0.875, 17.335], [5.234, 0.081, 16.285], [1.86, 4.801, 17.469], [2.994, 9.856, 19.056]]}, "structure_after_r2SCAN": {"cell_angstrom": [10.5, 10.5, 30.0], "elements": "O Si O Si O O O O O O Si O Si O O O O Si O Si O O O Si O O Si O O O O Si Si Si O O Si O Si O O O O O O O Si Si Si O Si O Si Si O Si O O O O Si O Si Si O O O O O O Si O O Hf O O Hf Hf Hf Hf O Hf O O Hf O Hf Hf Hf Hf O Hf O O O Hf O O Hf Hf O O O O O O O O O O O Hf Hf O O O O O Hf O Hf Hf O Hf Hf O O O Hf O O O O O O O Hf O O O O O O O O V V O O O V W V O O V O O O O V O O O O O O W O O O O O", "tags": "01110011101001001010010001100110000011100011000111010000011110111111101121121222211212222111122112211222212212121121222121121112222112111112121111111111111111111111111111111", "positions_angstrom": [[3.092, 1.121, 7.501], [1.014, 9.227, 10.422], [5.169, 5.62, 9.906], [7.21, 8.564, 10.923], [2.183, 6.984, 5.71], [3.866, 6.94, 7.751], [2.089, 2.065, 9.691], [10.361, 8.114, 9.945], [6.704, 1.564, 9.754], [9.058, 6.115, 8.419], [5.875, 0.668, 10.867], [5.565, 9.463, 7.343], [1.804, 0.98, 8.467], [0.111, 5.31, 10.041], [3.583, 2.873, 5.687], [0.832, 9.074, 6.349], [9.23, 1.8, 10.056], [8.568, 6.41, 6.909], [1.811, 9.976, 9.206], [7.041, 9.083, 7.904], [3.903, 4.361, 7.984], [3.471, 1.986, 15.113], [1.005, 6.893, 8.022], [4.42, 4.039, 6.47], [9.868, 6.897, 6.02], [7.385, 6.944, 11.102], [7.9, 0.25, 12.896], [9.535, 0.22, 5.34], [8.294, 2.97, 7.97], [2.52, 1.762, 12.341], [5.835, 9.511, 10.887], [8.001, 0.454, 5.873], [0.483, 0.132, 6.075], [3.167, 1.306, 5.896], [6.786, 10.088, 5.135], [8.024, 4.979, 6.286], [4.756, 5.049, 11.421], [9.044, 5.154, 12.128], [0.034, 4.733, 11.553], [7.524, 7.674, 7.151], [7.779, 2.079, 5.695], [0.487, 0.898, 7.522], [7.587, 8.848, 9.385], [1.269, 5.631, 12.175], [7.997, 10.326, 7.402], [5.934, 3.531, 6.677], [3.774, 6.914, 6.106], [7.944, 2.632, 9.52], [3.195, 2.216, 10.917], [1.984, 8.171, 11.294], [7.532, 3.424, 6.618], [6.217, 4.905, 12.123], [3.947, 5.738, 8.857], [5.308, 9.598, 5.746], [4.627, 8.132, 5.395], [0.841, 7.464, 6.498], [4.285, 0.281, 5.328], [7.705, 4.089, 10.228], [8.081, 9.327, 12.09], [0.409, 0.09, 11.195], [10.111, 1.555, 11.382], [4.343, 5.45, 5.642], [10.391, 6.648, 9.164], [7.605, 5.3, 11.351], [0.224, 3.096, 11.639], [3.82, 6.214, 12.1], [3.888, 3.675, 11.121], [2.669, 6.006, 9.856], [9.176, 1.218, 12.669], [1.712, 0.873, 5.264], [2.389, 6.559, 11.379], [10.056, 5.468, 18.641], [3.949, 2.95, 22.767], [6.981, 8.405, 19.128], [2.794, 4.754, 21.05], [9.15, 8.196, 24.721], [1.548, 8.287, 19.434], [10.446, 2.945, 24.349], [2.535, 8.198, 23.248], [5.198, 2.946, 24.351], [6.67, 9.946, 22.959], [6.879, 1.317, 19.453], [5.138, 8.111, 17.634], [9.199, 6.445, 22.764], [9.488, 9.907, 20.714], [9.149, 1.198, 24.721], [10.446, 6.445, 24.349], [10.448, 9.944, 24.35], [7.783, 1.196, 23.246], [1.413, 4.534, 19.42], [2.87, 8.235, 21.072], [4.242, 2.948, 20.654], [2.792, 2.935, 19.26], [9.198, 9.944, 22.764], [3.9, 8.198, 24.725], [6.742, 4.572, 19.317], [0.294, 2.87, 19.131], [3.9, 4.702, 24.725], [2.534, 4.699, 23.25], [4.142, 6.378, 20.608], [4.875, 5.716, 18.684], [1.09, 4.696, 24.772], [3.9, 1.199, 24.724], [9.15, 4.697, 24.722], [1.421, 6.448, 22.96], [3.424, 6.726, 16.085], [9.2, 2.946, 22.763], [6.343, 8.195, 24.769], [1.538, 0.051, 14.612], [6.672, 2.945, 22.96], [7.474, 1.176, 17.216], [5.198, 9.945, 24.35], [9.44, 2.985, 20.705], [8.088, 8.264, 21.08], [6.342, 1.195, 24.772], [9.396, 7.977, 18.752], [1.421, 2.946, 22.962], [1.421, 9.948, 22.961], [7.784, 4.696, 23.246], [8.075, 1.248, 21.148], [2.533, 1.197, 23.25], [9.233, 6.433, 20.56], [0.968, 2.699, 14.362], [7.783, 8.196, 23.246], [4.295, 9.94, 20.673], [10.574, 4.774, 20.941], [2.835, 1.066, 21.044], [3.949, 9.947, 22.766], [5.197, 6.445, 24.35], [6.67, 6.445, 22.959], [3.95, 6.448, 22.765], [8.035, 4.686, 21.071], [10.585, 1.251, 21.001], [1.092, 8.196, 24.773], [5.345, 4.733, 20.92], [5.389, 1.17, 20.932], [1.476, 1.287, 19.494], [5.349, 8.128, 20.428], [8.084, 10.121, 19.29], [1.092, 1.195, 24.773], [0.961, 8.422, 17.345], [6.342, 4.694, 24.771], [5.557, 10.235, 18.86], [3.054, 9.398, 16.442], [0.525, 10.001, 19.398], [4.705, 3.211, 15.089], [6.775, 0.86, 15.78], [9.996, 9.658, 15.927], [5.541, 2.891, 19.08], [9.46, 6.643, 16.125], [4.428, 9.557, 17.489], [9.416, 8.244, 16.948], [2.08, 1.645, 14.045], [0.19, 7.911, 20.848], [2.561, 6.481, 19.058], [9.176, 5.055, 17.117], [4.35, 1.118, 10.684], [7.452, 6.489, 19.389], [7.703, 0.045, 14.502], [8.072, 2.962, 19.228], [1.33, 9.981, 16.295], [9.79, 3.826, 16.353], [4.45, 4.09, 13.807], [7.667, 8.618, 17.04], [6.576, 1.007, 12.305], [4.559, 4.215, 16.516], [7.515, 4.8, 17.362], [3.547, 5.563, 17.312], [6.275, 2.386, 15.077], [1.371, 0.774, 17.288], [5.372, -0.008, 16.208], [1.968, 4.738, 17.363], [3.128, 9.757, 18.964]]}, "run_times": ["melt and quench of 2 cells with the learned potential PET-MAD, 64 runs (173 atoms): 3,516 to 6,441 s each on 4 vCPUs (AMD EPYC).", "r²SCAN relaxation, 128 runs (173 atoms): 107 to 1,546 s each on 16 vCPUs (AMD EPYC, Intel Xeon).", "HSE06 single point, 4 runs (173 atoms): 647 to 3,188 s each on 16 vCPUs (AMD EPYC, Intel Xeon)."]}